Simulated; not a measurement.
{"formula": "CaTaSbO6", "space_group": "P-31c", "property": "dielectric response", "method": {"name": "r²SCAN perturbation theory, at 0 K", "program": "dft", "known_error": "In our tests against measurements, in r²SCAN, electronic permittivities under 5, in transition metals' compounds, were typically 10% off (4 crystals), and static ones under 20 were 4% off (85, mostly measured at room temperature)."}, "notes": ["The indices and the reflectance, at normal incidence, hold well below the gap and above the vibrations, and the polarisability is by Clausius and Mossotti's relation. A single permittivity is a mean over directions, and the single index and the reflectance follow from the mean electronic permittivity. The principal indices are listed lowest first, and the birefringence is their spread.", "Tensors have x along a and y in the plane of a and b, and a Born tensor is that of the atom at its site's listed position, with a row for each direction of the field.", "The listed frequencies are harmonic, at Γ and transverse, with each degenerate set given once. Stability away from Γ wasn't calculated.", "The values leave out spin–orbit coupling.", "The remaining notes are on the crystal's structure and ground state.", "In a wide-gap oxide of Ti, V, Nb, Ta, Mo or W, the gap in r²SCAN is typically 0 to 15% below the measured edge of absorption, by our tests."], "values": {"static_permittivity": 13.5, "electronic_permittivity": 3.72, "ionic_permittivity": 9.78, "refractive_index": 1.93, "principal_refractive_indices": [1.737, 2.02, 2.02], "birefringence": 0.283, "reflectance_below_the_gap": 0.101, "electronic_polarisability_Å3_per_formula_unit": 13.7, "static_permittivity_tensor": [[15.5, 0, 0], [0, 15.5, 0], [0, 0, 9.57]], "electronic_permittivity_tensor": [[4.08, 0, 0], [0, 4.08, 0], [0, 0, 3.02]], "born_charges_e": [{"site": "Ca", "mean": 2.68, "tensor": [[2.51, 0.11, 0], [-0.11, 2.51, 0], [0, 0, 3.01]]}, {"site": "Ta", "mean": 5.85, "tensor": [[6.83, 0, 0], [0, 6.83, 0], [0, 0, 3.9]]}, {"site": "Sb", "mean": 4.46, "tensor": [[5.36, 0, 0], [0, 5.36, 0], [0, 0, 2.68]]}, {"site": "O", "mean": -2.17, "tensor": [[-2.53, -0.78, -0.11], [-0.89, -2.37, -0.62], [0.02, -0.61, -1.6]]}], "infrared_active_frequencies_cm-1": [91, 166, 185, 186, 195, 256, 262, 311, 465, 509, 535, 545, 560, 633], "permittivity_that_each_adds": [0.52, 0.27, 1.02, 0.92, 0.25, 2.16, 0.12, 1.64, 2.01, 0.17, 0.46, 0.17, 0.06, 0.01], "other_optical_frequencies_cm-1": [64, 79, 105, 222, 259, 262, 273, 306, 322, 330, 475, 516, 548, 548, 637, 651, 654, 674, 730, 734], "highest_polar_longitudinal_frequency_cm-1": 715}, "structure": {"cell": {"a": 5.287, "c": 9.955}, "sites": [["Ca", "2b", 0, 0, 0], ["Ta", "2c", "1/3", "2/3", 0.25], ["Sb", "2d", "2/3", "1/3", 0.25], ["O", "12i", -0.001, 0.3705, 0.1413]], "relaxed_in": "r²SCAN", "starting_structure": "a calculated one from the Alexandria database"}, "ground_state": {"method": "r²SCAN", "program": "dft", "energy_above_hull_meV_per_atom": 63, "magnetic_order": "none"}, "notes_on_the_results": {"notes": ["Of the 9.78 that the ions add to the mean permittivity, 2.16 comes from the vibration at 256 cm⁻¹ (kinetic energy 40% O, 39% Ta and 12% Sb), 2.01 from that at 465 cm⁻¹ (94% O) and 1.64 from that at 311 cm⁻¹ (57% O and 39% Sb). The lowest vibration that adds 0.1 or more is at 91 cm⁻¹ (48% Sb and 46% Ta), and adds 0.52. The polar vibrations' mean frequency, weighted by what each adds and taken over inverse squares, is 222 cm⁻¹.", "The lowest optical vibration's kinetic energy is 48% Ta, 30% Sb and 22% O, and the highest one's 100% O.", "The structure's symmetry forbids piezoelectricity."]}, "run_times": {"this_property": ["r²SCAN DFPT Γ-point phonons, permittivity and Born charges with their ground state (18 atoms, 48 k-points, further k-points of its own for the field's response): 55 s on 16 vCPUs (Intel Xeon)."]}}